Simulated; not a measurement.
{"formula": "LaCdTl", "space_group": "P6_3/mmc", "property": "electron–phonon coupling and superconductivity", "method": {"name": "An attempt at harmonic phonons and their coupling to the electrons by linear response in r²SCAN, without spin–orbit coupling", "program": "dft", "known_error": "In our tests, several metals that have been made had an imaginary phonon in PBEsol, and of the 48 that didn't, three had one in r²SCAN."}, "notes": ["The run wasn't on the structure given, but on the one to which it relaxes again in r²SCAN without moments.", "The remaining notes are on the crystal's structure and ground state.", "A real form can lie above another if it is made at high pressure or temperature. DFT can also misrank two forms, as r²SCAN puts rutile above anatase, and hcp Co above bcc."], "caution": "The crystal's structure or ground state is in some doubt; see the notes after the results.", "structure": {"cell": {"a": 5.012, "c": 7.811}, "sites": [["La", "2a", 0, 0, 0], ["Cd", "2c", "1/3", "2/3", 0.25], ["Tl", "2d", "1/3", "2/3", 0.75]], "relaxed_in": "r²SCAN", "starting_structure": "a calculated one from the Materials Project"}, "values": {"electron_phonon_coupling_lambda": null, "superconducting_temperature_K": null}, "ground_state": {"method": "r²SCAN", "program": "dft", "energy_above_hull_meV_per_atom": 57, "magnetic_order": "ferromagnetic"}, "notes_on_the_results": {"notes": ["No value is given. The ground state has moments, which a run in PBEsol didn't keep, and this calculation is of the crystal without them.", "In r²SCAN it has an imaginary harmonic phonon, of 9.9i meV at Γ. The crystal may distort, or be held by its atoms' own motion, or the functional may be wrong. In that phonon, Cd has 69% of the atoms' mean square displacement and Tl 30%. That displacement is 100% along c. Of the mean square motion between Cd and its nearest neighbours (Tl), nearly all is across the bonds.", "The remaining notes are on the crystal's structure and ground state.", "The crystal lies 57 meV per atom above another structure of this formula, one from OQMD in space group P6_3mc.", "DFT often gives a metal weak moments that the real one lacks, so this one's may not be real."]}, "run_times": {"this_property": ["r²SCAN single point, 2 runs (6 atoms): 6 s (75 k-points) and 16 s (700 k-points) on 4 vCPUs (Intel Xeon).", "r²SCAN relaxation (6 atoms, 320 k-points, 5 steps): 17 s on 4 vCPUs (Intel Xeon 6975P-C).", "r²SCAN DFPT electron–phonon coupling with its ground state, Boltzmann resistivity and Eliashberg equations, stopped early after an imaginary phonon (6 atoms, 144 k-points, 18-point q-mesh): 2.1 min on 16 vCPUs (Intel Xeon).", "Together these used 36 vCPU-minutes."]}}